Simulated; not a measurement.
{"formula": "Ag2WO4", "space_group": "Fd-3m", "property": "an insulator's gap by self-consistent GW, the same whatever the starting functional", "method": {"name": "QSGW, starting from the crystal as relaxed in r²SCAN", "program": "VASP 6.6.1; our DFT code", "as_run": ["QSGW, by VASP on top of our DFT code's G₀W₀, on the structure that r²SCAN relaxed in our DFT code, without spin–orbit coupling or phonons. Starting from HSE06, the levels and orbitals are iterated in both G and the screening."], "by_quantity": ["band gap, least direct gap: QSGW"], "in_general": "Quasiparticle self-consistent GW iterates the levels and orbitals until they reproduce themselves, so it doesn't depend on the starting functional. Its screening lacks the attraction between electrons and holes and is too weak, so its gaps were 0.55 eV wider than measured ones on average over 154 crystals (Großmann and colleagues, 2025). Spin–orbit coupling and phonons, which both narrow gaps, are left out. Our DFT code calculates the first step and VASP the further cycles. Our own scripts extrapolate the first step in plane waves and k-points, add the cycles' change, corrected for their coarse mesh, and interpolate onto denser bands."}, "notes": ["QSGW, by VASP on top of our DFT code's G₀W₀, on the structure that r²SCAN relaxed in our DFT code, without spin–orbit coupling or phonons. Starting from HSE06, the levels and orbitals are iterated in both G and the screening."], "values": {"band_gap_by_QSGW_in_eV": 4.75, "least_direct_gap_by_QSGW_in_eV": 4.75}, "structure": {"origin_choice": 2, "cell": {"a": 9.345}, "sites": [["Ag", "16c", 0, 0, 0], ["W", "8b", 0.375, 0.375, 0.375], ["O", "32e", 0.2646, 0.2646, 0.2646]], "relaxed_in": "r²SCAN", "starting_structure": "a calculated one from the Open Quantum Materials Database"}, "notes_on_the_results": {"notes": ["Band gap by QSGW: 4.75 eV, direct, at Γ.", "Between the two edge states HSE06 gives a gap of 3.31 eV, one step of GW from it gives 3.95 and QSGW gives 4.75.", "Spin–orbit coupling narrows r²SCAN's gap by 0.08 eV, which isn't included."], "on_the_method": {"caveats": ["The numerical error is about ±0.12 eV, its largest part from the cycles' basis."], "uncertainty_of_the_calculation": {"band gap": "0.12 eV"}}}, "run_times": {"this_calculation": ["Our DFT code, G₀W₀@HSE06 quasiparticle energies with their ground state, 2 runs (14 atoms, 539 bands, 100 eV screening cutoff): 75 s (16 k-points) and 93 s (3×3×3 k-mesh) on 4 vCPUs (AMD EPYC).", "Our DFT code, G₀W₀@r²SCAN quasiparticle energies with their ground state, 3 runs (14 atoms, 4 k-points): from 10 s (539 bands, 100 eV screening cutoff) to 37 s (1,072 bands, 165 eV screening cutoff) on 4 vCPUs (AMD EPYC), summing to 65 s.", "Our DFT code, G₀W₀@r²SCAN quasiparticle energies with their ground state (14 atoms, 4 k-points, 2,032 bands, 260 eV screening cutoff): 35 s on 16 vCPUs (Intel Xeon).", "Our DFT code, r²SCAN single point with band energies (14 atoms, 4×4×4 k-mesh, bands at 4 k-points): 9 s on 4 vCPUs (AMD EPYC).", "Our DFT code, r²SCAN+SOC single point with band energies (14 atoms, 4×4×4 k-mesh, with a search for the band edges over many further k-points): 7 s on 16 vCPUs (AMD EPYC)."]}}